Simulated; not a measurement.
{"material": "amorphous Si₀.₈Ta₀.₂O₁.₈N₀.₂ on GaN", "family": "amorphous insulators on GaN and silicon carbide", "design": {"channel": "GaN", "host": "Si", "guest": "Ta", "share": 0.2, "nitrogen": 0.1}, "what": "one periodic stack of amorphous Si₀.₈Ta₀.₂O₁.₈N₀.₂ and GaN(0001), with two interfaces", "formula": "Ga120Ta8H18N130O78Si32", "method": "Quenched from the melt with the learned potential PET-MAD, and partly relaxed in r²SCAN with the channel's inner planes held. The barriers use this stack's line-up, HSE06 edges for the channel, and dielectric-dependent PBE0 edges for the vibrating glass. The channel is two mirrored halves, whose backs are capped with hydrogen and face each other across a gap.", "check_against_measurements": {"summary": "Barriers for holes were compared with 18 photoemission values from three groups, mostly of simple oxides on GaN. A change of insulator within one group's values was 0.63 eV off, against 1.03 eV for predicting no change, but among the metal oxides alone it was hardly better than predicting no change. Barriers for electrons failed the same check (1.6 eV off, no better than no change), and oxynitrides, the interface's own dipole and the other properties are unchecked.", "properties": {"barrier for holes": {"bar": "missed, with an error in a change of 0.63 eV, where 0.5 was allowed and predicting no change gives 1.03", "least_change_taken_as_resolved": "0.65 eV"}}, "failed": {"barrier for electrons": "an error in a change of 1.63 eV, against a bar of 0.50 and 1.60 for predicting no change"}}, "known_limit": "Against 12 measured cases on GaN and SiC, ten of this method's conduction edges were within about 0.8 eV, as often high as low. MgO's was about 3 eV too low, and that of an oxide of Al and Ti 1.5 eV too high. So a change in the barrier for electrons between insulators was no better than predicting none.", "caveats": ["By our own rule, a cell is partly crystallised if its cations' strongest Bragg peak is over half a perfect crystal's. Glassy ones have 0.15 to 0.4 of it, and some lie between.", "The hybrid's gaps of these glasses can miss those of real films by about 2 eV either way. Silica's is 9.9 eV against a measured 8.9 (Afanas'ev and Stesmans, 2000), and MgO's barriers on GaN are 2.3 eV for holes and 0.1 for electrons, against a measured 1.2 and 2.8 (Supardan and colleagues, 2019)."], "against_photoemission": "This very pair wasn't compared. In the check's SiO₂ on GaN, the barrier for holes is within 0.1 eV of the median of 2 series of measurements (whose values span 1.2 eV). Nitrogen moves the valence edge, and this design may miss by another amount.", "quench_ps": 13.8, "partly_crystallised": false, "strongest_bragg_peak_of_the_cations": 0.17, "barriers_ev": {"electrons": 3.544, "holes": 0.716}, "r2scan_gap_at_one_k_point_ev": 0.468, "largest_force_left_ev_angstrom": 0.033, "structure_from_learned_potential": {"lattice_angstrom": [[9.567, 5.524, 0.0], [-9.567, 5.524, 0.0], [0.0, 0.0, 48.627]], "sites_fractional": [["Ga", 0.0081, 0.4995, 0.5779], ["Ga", 0.1731, 0.8331, 0.5793], ["Ga", 0.0089, 0.9956, 0.5795], ["Ga", 0.1742, 0.3331, 0.5768], ["Ga", 0.335, 0.6647, 0.5735], ["Ga", 0.3345, 0.1631, 0.5791], ["Ga", 0.5044, 0.5084, 0.5778], ["Ga", 0.6722, 0.8306, 0.5709], ["Ga", 0.506, 0.0006, 0.581], ["Ga", 0.6709, 0.3384, 0.5735], ["Ga", 0.8431, 0.6745, 0.5717], ["Ga", 0.8413, 0.173, 0.5796], ["N", 0.1672, 0.6671, 0.5634], ["N", 0.3413, 0.999, 0.5651], ["N", 0.1703, 0.1639, 0.5641], ["N", 0.3385, 0.5004, 0.5628], ["N", 0.507, 0.8372, 0.5638], ["N", 0.5016, 0.336, 0.5659], ["N", 0.6689, 0.6656, 0.5602], ["N", 0.8408, 0.0026, 0.5666], ["N", 0.6701, 0.1684, 0.5657], ["N", 0.8396, 0.501, 0.5639], ["N", 0.0149, 0.839, 0.5625], ["N", 0.0063, 0.3325, 0.5638], ["Ga", 0.1655, 0.6674, 0.5236], ["Ga", 0.334, 0.9993, 0.5249], ["Ga", 0.1673, 0.166, 0.5243], ["Ga", 0.3338, 0.4993, 0.5231], ["Ga", 0.4999, 0.8347, 0.5232], ["Ga", 0.4985, 0.3332, 0.5241], ["Ga", 0.6657, 0.6654, 0.5214], ["Ga", 0.8369, 0.0024, 0.5241], ["Ga", 0.6664, 0.165, 0.5242], ["Ga", 0.8351, 0.5, 0.523], ["Ga", 0.0042, 0.8362, 0.5232], ["Ga", 0.0014, 0.3335, 0.524], ["N", 0.0, 0.5, 0.5104], ["N", 0.1667, 0.8333, 0.5104], ["N", 0.0, 0.0, 0.5104], ["N", 0.1667, 0.3333, 0.5104], ["N", 0.3333, 0.6667, 0.5104], ["N", 0.3333, 0.1667, 0.5104], ["N", 0.5, 0.5, 0.5104], ["N", 0.6667, 0.8333, 0.5104], ["N", 0.5, 0.0, 0.5104], ["N", 0.6667, 0.3333, 0.5104], ["N", 0.8333, 0.6667, 0.5104], ["N", 0.8333, 0.1667, 0.5104], ["Ga", 0.0, 0.5, 0.4702], ["Ga", 0.1667, 0.8333, 0.4702], ["Ga", 0.0, 0.0, 0.4702], ["Ga", 0.1667, 0.3333, 0.4702], ["Ga", 0.3333, 0.6667, 0.4702], ["Ga", 0.3333, 0.1667, 0.4702], ["Ga", 0.5, 0.5, 0.4702], ["Ga", 0.6667, 0.8333, 0.4702], ["Ga", 0.5, 0.0, 0.4702], ["Ga", 0.6667, 0.3333, 0.4702], ["Ga", 0.8333, 0.6667, 0.4702], ["Ga", 0.8333, 0.1667, 0.4702], ["N", 0.1667, 0.6667, 0.457], ["N", 0.3333, 1.0, 0.457], ["N", 0.1667, 0.1667, 0.457], ["N", 0.3333, 0.5, 0.457], ["N", 0.5, 0.8333, 0.457], ["N", 0.5, 0.3333, 0.457], ["N", 0.6667, 0.6667, 0.457], ["N", 0.8333, 1.0, 0.457], ["N", 0.6667, 0.1667, 0.457], ["N", 0.8333, 0.5, 0.457], ["N", 0.0, 0.8333, 0.457], ["N", 1.0, 0.3333, 0.457], ["Ga", 0.1667, 0.6667, 0.4168], ["Ga", 0.3333, 1.0, 0.4168], ["Ga", 0.1667, 0.1667, 0.4168], ["Ga", 0.3333, 0.5, 0.4168], ["Ga", 0.5, 0.8333, 0.4168], ["Ga", 0.5, 0.3333, 0.4168], ["Ga", 0.6667, 0.6667, 0.4168], ["Ga", 0.8333, 1.0, 0.4168], ["Ga", 0.6667, 0.1667, 0.4168], ["Ga", 0.8333, 0.5, 0.4168], ["Ga", 0.0, 0.8333, 0.4168], ["Ga", 1.0, 0.3333, 0.4168], ["N", 0.0, 0.5, 0.4036], ["N", 0.1667, 0.8333, 0.4036], ["N", 0.0, 0.0, 0.4036], ["N", 0.1667, 0.3333, 0.4036], ["N", 0.3333, 0.6667, 0.4036], ["N", 0.3333, 0.1667, 0.4036], ["N", 0.5, 0.5, 0.4036], ["N", 0.6667, 0.8333, 0.4036], ["N", 0.5, 0.0, 0.4036], ["N", 0.6667, 0.3333, 0.4036], ["N", 0.8333, 0.6667, 0.4036], ["N", 0.8333, 0.1667, 0.4036], ["Ga", 0.0, 0.5, 0.3634], ["Ga", 0.1667, 0.8333, 0.3634], ["Ga", 0.0, 0.0, 0.3634], ["Ga", 0.1667, 0.3333, 0.3634], ["Ga", 0.3333, 0.6667, 0.3634], ["Ga", 0.3333, 0.1667, 0.3634], ["Ga", 0.5, 0.5, 0.3634], ["Ga", 0.6667, 0.8333, 0.3634], ["Ga", 0.5, 0.0, 0.3634], ["Ga", 0.6667, 0.3333, 0.3634], ["Ga", 0.8333, 0.6667, 0.3634], ["Ga", 0.8333, 0.1667, 0.3634], ["N", 0.1667, 0.6667, 0.3502], ["N", 0.3333, 1.0, 0.3502], ["N", 0.1667, 0.1667, 0.3502], ["N", 0.3333, 0.5, 0.3502], ["N", 0.5, 0.8333, 0.3502], ["N", 0.5, 0.3333, 0.3502], ["N", 0.6667, 0.6667, 0.3502], ["N", 0.8333, 1.0, 0.3502], ["N", 0.6667, 0.1667, 0.3502], ["N", 0.8333, 0.5, 0.3502], ["N", 0.0, 0.8333, 0.3502], ["N", 1.0, 0.3333, 0.3502], ["H", 0.3333, 1.0, 0.3292], ["H", 0.1667, 0.1667, 0.3292], ["H", 0.3333, 0.5, 0.3292], ["H", 0.5, 0.8333, 0.3292], ["H", 0.6667, 0.6667, 0.3292], ["H", 0.6667, 0.1667, 0.3292], ["H", 0.8333, 0.5, 0.3292], ["H", 0.0, 0.8333, 0.3292], ["H", 1.0, 0.3333, 0.3292], ["Ga", 0.0006, 0.5055, 0.0016], ["Ga", 0.1662, 0.8322, 0.0009], ["Ga", 0.9927, 0.9977, 0.0025], ["Ga", 0.168, 0.3285, 0.9973], ["Ga", 0.3318, 0.6651, 0.0021], ["Ga", 0.3355, 0.1673, 0.002], ["Ga", 0.4989, 0.504, 0.0015], ["Ga", 0.6627, 0.8393, 0.0008], ["Ga", 0.4891, 0.9951, 0.9996], ["Ga", 0.664, 0.341, 0.0007], ["Ga", 0.8305, 0.6712, 0.9986], ["Ga", 0.8222, 0.1692, 0.9994], ["N", 0.1631, 0.6653, 0.0145], ["N", 0.3294, 0.9995, 0.0142], ["N", 0.1648, 0.1636, 0.0128], ["N", 0.3268, 0.4941, 0.0132], ["N", 0.4956, 0.8344, 0.0143], ["N", 0.4963, 0.3344, 0.0144], ["N", 0.6667, 0.6745, 0.0139], ["N", 0.8325, 0.0088, 0.0136], ["N", 0.659, 0.168, 0.0129], ["N", 0.8363, 0.5068, 0.0133], ["N", 0.9987, 0.8331, 0.0131], ["N", 0.998, 0.3337, 0.0091], ["Ga", 0.1664, 0.6668, 0.0543], ["Ga", 0.3334, 0.9998, 0.0539], ["Ga", 0.1669, 0.1666, 0.0534], ["Ga", 0.3326, 0.4987, 0.0534], ["Ga", 0.4999, 0.8339, 0.0539], ["Ga", 0.4998, 0.3335, 0.0541], ["Ga", 0.6672, 0.6681, 0.0535], ["Ga", 0.8328, 0.0009, 0.0538], ["Ga", 0.6652, 0.1665, 0.0532], ["Ga", 0.8337, 0.5015, 0.0536], ["Ga", 0.9996, 0.8323, 0.0534], ["Ga", 0.0002, 0.333, 0.0528], ["N", 0.0, 0.5, 0.0666], ["N", 0.1667, 0.8333, 0.0666], ["N", 0.0, 0.0, 0.0666], ["N", 0.1667, 0.3333, 0.0666], ["N", 0.3333, 0.6667, 0.0666], ["N", 0.3333, 0.1667, 0.0666], ["N", 0.5, 0.5, 0.0666], ["N", 0.6667, 0.8333, 0.0666], ["N", 0.5, 0.0, 0.0666], ["N", 0.6667, 0.3333, 0.0666], ["N", 0.8333, 0.6667, 0.0666], ["N", 0.8333, 0.1667, 0.0666], ["Ga", 0.0, 0.5, 0.1068], ["Ga", 0.1667, 0.8333, 0.1068], ["Ga", 0.0, 0.0, 0.1068], ["Ga", 0.1667, 0.3333, 0.1068], ["Ga", 0.3333, 0.6667, 0.1068], ["Ga", 0.3333, 0.1667, 0.1068], ["Ga", 0.5, 0.5, 0.1068], ["Ga", 0.6667, 0.8333, 0.1068], ["Ga", 0.5, 0.0, 0.1068], ["Ga", 0.6667, 0.3333, 0.1068], ["Ga", 0.8333, 0.6667, 0.1068], ["Ga", 0.8333, 0.1667, 0.1068], ["N", 0.1667, 0.6667, 0.12], ["N", 0.3333, 1.0, 0.12], ["N", 0.1667, 0.1667, 0.12], ["N", 0.3333, 0.5, 0.12], ["N", 0.5, 0.8333, 0.12], ["N", 0.5, 0.3333, 0.12], ["N", 0.6667, 0.6667, 0.12], ["N", 0.8333, 1.0, 0.12], ["N", 0.6667, 0.1667, 0.12], ["N", 0.8333, 0.5, 0.12], ["N", 0.0, 0.8333, 0.12], ["N", 1.0, 0.3333, 0.12], ["Ga", 0.1667, 0.6667, 0.1602], ["Ga", 0.3333, 1.0, 0.1602], ["Ga", 0.1667, 0.1667, 0.1602], ["Ga", 0.3333, 0.5, 0.1602], ["Ga", 0.5, 0.8333, 0.1602], ["Ga", 0.5, 0.3333, 0.1602], ["Ga", 0.6667, 0.6667, 0.1602], ["Ga", 0.8333, 1.0, 0.1602], ["Ga", 0.6667, 0.1667, 0.1602], ["Ga", 0.8333, 0.5, 0.1602], ["Ga", 0.0, 0.8333, 0.1602], ["Ga", 1.0, 0.3333, 0.1602], ["N", 0.0, 0.5, 0.1734], ["N", 0.1667, 0.8333, 0.1734], ["N", 0.0, 0.0, 0.1734], ["N", 0.1667, 0.3333, 0.1734], ["N", 0.3333, 0.6667, 0.1734], ["N", 0.3333, 0.1667, 0.1734], ["N", 0.5, 0.5, 0.1734], ["N", 0.6667, 0.8333, 0.1734], ["N", 0.5, 0.0, 0.1734], ["N", 0.6667, 0.3333, 0.1734], ["N", 0.8333, 0.6667, 0.1734], ["N", 0.8333, 0.1667, 0.1734], ["Ga", 0.0, 0.5, 0.2136], ["Ga", 0.1667, 0.8333, 0.2136], ["Ga", 0.0, 0.0, 0.2136], ["Ga", 0.1667, 0.3333, 0.2136], ["Ga", 0.3333, 0.6667, 0.2136], ["Ga", 0.3333, 0.1667, 0.2136], ["Ga", 0.5, 0.5, 0.2136], ["Ga", 0.6667, 0.8333, 0.2136], ["Ga", 0.5, 0.0, 0.2136], ["Ga", 0.6667, 0.3333, 0.2136], ["Ga", 0.8333, 0.6667, 0.2136], ["Ga", 0.8333, 0.1667, 0.2136], ["N", 0.1667, 0.6667, 0.2268], ["N", 0.3333, 1.0, 0.2268], ["N", 0.1667, 0.1667, 0.2268], ["N", 0.3333, 0.5, 0.2268], ["N", 0.5, 0.8333, 0.2268], ["N", 0.5, 0.3333, 0.2268], ["N", 0.6667, 0.6667, 0.2268], ["N", 0.8333, 1.0, 0.2268], ["N", 0.6667, 0.1667, 0.2268], ["N", 0.8333, 0.5, 0.2268], ["N", 0.0, 0.8333, 0.2268], ["N", 1.0, 0.3333, 0.2268], ["H", 0.3333, 1.0, 0.2478], ["H", 0.1667, 0.1667, 0.2478], ["H", 0.3333, 0.5, 0.2478], ["H", 0.5, 0.8333, 0.2478], ["H", 0.6667, 0.6667, 0.2478], ["H", 0.6667, 0.1667, 0.2478], ["H", 0.8333, 0.5, 0.2478], ["H", 0.0, 0.8333, 0.2478], ["H", 1.0, 0.3333, 0.2478], ["O", 0.8026, 0.8417, 0.9169], ["Si", 0.6353, 0.5291, 0.8839], ["O", 0.0309, 0.8727, 0.7878], ["Si", 0.4306, 0.6868, 0.7308], ["Ta", 0.5904, 0.2193, 0.8537], ["Si", 0.3266, 0.4759, 0.8826], ["Si", 0.8095, 0.2879, 0.7991], ["O", 0.6669, 0.2138, 0.7805], ["O", 0.7218, 0.4784, 0.6253], ["O", 0.7508, 0.7018, 0.6532], ["Si", 0.317, 0.2278, 0.8005], ["O", 0.87, 0.8896, 0.7397], ["O", 0.9738, 0.9695, 0.9633], ["O", 0.4338, 0.0996, 0.8743], ["O", 0.4884, 0.9477, 0.7801], ["Si", 0.2715, 0.9998, 0.8804], ["Si", 0.9427, 0.3468, 0.6342], ["Ta", 0.9901, 0.6866, 0.8678], ["N", 0.2108, 0.8291, 0.8742], ["O", 0.3319, 0.1363, 0.9617], ["O", 0.7655, 0.3494, 0.8275], ["N", 0.3023, 0.4507, 0.9164], ["O", 0.7628, 0.9506, 0.8734], ["Si", 0.7114, 0.6278, 0.6829], ["O", 0.4811, 0.8723, 0.8785], ["O", 0.8461, 0.2061, 0.6163], ["O", 0.2158, 0.3368, 0.8629], ["O", 0.1605, 0.2654, 0.9608], ["O", 0.6907, 0.4706, 0.6794], ["O", 0.1421, 0.8997, 0.7406], ["Si", 0.6374, 0.0074, 0.9489], ["O", 0.0579, 0.3298, 0.6521], ["O", 0.1973, 0.187, 0.6563], ["Si", 0.7085, 0.291, 0.9415], ["Si", 0.9302, 0.056, 0.7383], ["O", 0.6583, 0.0049, 0.9169], ["O", 0.8242, 0.3852, 0.9197], ["O", 0.8849, 0.9492, 0.8127], ["O", 0.3285, 0.6802, 0.6104], ["N", 0.5123, 0.624, 0.7506], ["O", 0.3314, 0.4582, 0.6601], ["Si", 0.501, 0.0954, 0.7884], ["Si", 0.6531, 0.5205, 0.9498], ["O", 0.3538, 0.9831, 0.659], ["Si", 0.4215, 0.0817, 0.9412], ["N", 0.4834, 0.9953, 0.9601], ["O", 0.3045, 0.6114, 0.8744], ["O", 0.8445, 0.3696, 0.6567], ["Si", 0.2271, 0.2135, 0.8476], ["Ta", 0.6368, 0.0303, 0.7112], ["Si", 0.2012, 0.3283, 0.6448], ["O", 0.3332, 0.5818, 0.7071], ["O", 0.0137, 0.4846, 0.6148], ["O", 0.9189, 0.4547, 0.7912], ["O", 0.6792, 0.689, 0.8735], ["O", 0.4046, 0.7287, 0.6631], ["N", 0.8047, 0.6763, 0.96], ["N", 0.333, 0.0924, 0.7832], ["O", 0.3149, 0.6612, 0.9658], ["Ta", 0.5157, 0.5981, 0.7863], ["Ta", 0.148, 0.0624, 0.9398], ["O", 0.6233, 0.3861, 0.8685], ["O", 0.5173, 0.1108, 0.8216], ["Si", 0.52, 0.0763, 0.6497], ["O", 0.5469, 0.0966, 0.729], ["O", 0.6164, 0.0573, 0.6732], ["O", 0.0934, 0.9228, 0.6776], ["Ta", 0.3433, 0.8103, 0.6349], ["O", 0.5462, 0.8386, 0.7178], ["Si", 0.9034, 0.5269, 0.8201], ["Ta", 0.188, 0.0241, 0.6413], ["Si", 0.993, 0.4729, 0.9204], ["Si", 0.7113, 0.6236, 0.6241], ["O", 0.4694, 0.4793, 0.8747], ["O", 0.9974, 0.1275, 0.7677], ["O", 0.058, 0.5655, 0.9498], ["O", 0.2263, 0.8068, 0.7861], ["O", 0.1945, 0.8262, 0.9639], ["O", 0.5739, 0.2399, 0.6479], ["Si", 0.182, 0.9193, 0.7739], ["Ta", 0.0122, 0.8922, 0.713], ["O", 0.9525, 0.8492, 0.8716], ["O", 0.5603, 0.1958, 0.9251], ["O", 0.0117, 0.5517, 0.8444], ["O", 0.5189, 0.5106, 0.9651], ["O", 0.4122, 0.6918, 0.7975], ["O", 0.5564, 0.5773, 0.6128], ["Si", 0.8872, 0.8222, 0.9414], ["O", 0.8224, 0.5875, 0.8851], ["O", 0.2977, 0.7595, 0.9193], ["O", 0.1106, 0.1629, 0.9153], ["O", 0.2933, 0.0355, 0.9171], ["O", 0.4098, 0.3912, 0.7889], ["N", 0.6794, 0.3879, 0.9637], ["O", 0.0243, 0.3446, 0.9246], ["O", 0.0488, 0.0834, 0.7147], ["Si", 0.1594, 0.3264, 0.9286], ["O", 0.7149, 0.7001, 0.7941], ["O", 0.0496, 0.5834, 0.8963], ["O", 0.6878, 0.138, 0.8701], ["N", 0.1479, 0.1803, 0.8144], ["O", 0.8447, 0.717, 0.7028], ["O", 0.8188, 0.1019, 0.7278], ["O", 0.225, 0.3405, 0.6122], ["Si", 0.644, 0.9855, 0.8837], ["O", 0.3781, 0.2483, 0.8328], ["Si", 0.8812, 0.7985, 0.8052], ["Si", 0.711, 0.3904, 0.6534], ["Si", 0.9778, 0.1121, 0.8011], ["O", 0.8864, 0.1969, 0.8063], ["O", 0.3335, 0.1301, 0.6159], ["Si", 0.4107, 0.5975, 0.6779], ["O", 0.6235, 0.5048, 0.9177], ["O", 0.0417, 0.8768, 0.9267], ["O", 0.8363, 0.7341, 0.6056], ["O", 0.3287, 0.7193, 0.7494], ["O", 0.5626, 0.6207, 0.6885], ["O", 0.049, 0.992, 0.6164], ["O", 0.1956, 0.0828, 0.8684], ["Si", 0.3158, 0.7563, 0.8857], ["Si", 0.8077, 0.8359, 0.8826], ["N", 0.8976, 0.6768, 0.8259], ["Si", 0.3606, 0.7869, 0.7795], ["Si", 0.221, 0.7084, 0.9487], ["O", 0.6793, 0.9112, 0.966], ["N", 0.5071, 0.9764, 0.6205], ["O", 0.7543, 0.1799, 0.9582], ["O", 0.1899, 0.8331, 0.6186]]}, "structure_after_r2scan": {"lattice_angstrom": [[9.567, 5.524, 0.0], [-9.567, 5.524, 0.0], [0.0, 0.0, 48.627]], "sites_fractional": [["Ga", 0.008, 0.499, 0.5778], ["Ga", 0.1722, 0.8321, 0.5793], ["Ga", 0.008, 0.9951, 0.5797], ["Ga", 0.1731, 0.3319, 0.5769], ["Ga", 0.3349, 0.6645, 0.5737], ["Ga", 0.3334, 0.1616, 0.5793], ["Ga", 0.5029, 0.5065, 0.5774], ["Ga", 0.6716, 0.8283, 0.572], ["Ga", 0.505, 0.9988, 0.5811], ["Ga", 0.6705, 0.3383, 0.5744], ["Ga", 0.8419, 0.6736, 0.5721], ["Ga", 0.8403, 0.1727, 0.5794], ["N", 0.1671, 0.6666, 0.5633], ["N", 0.3404, 0.9978, 0.565], ["N", 0.1697, 0.1631, 0.5641], ["N", 0.3374, 0.4996, 0.5627], ["N", 0.5072, 0.8362, 0.5638], ["N", 0.5009, 0.3347, 0.5658], ["N", 0.6682, 0.6644, 0.5601], ["N", 0.8398, 0.0016, 0.5666], ["N", 0.6691, 0.1681, 0.5657], ["N", 0.8393, 0.5008, 0.564], ["N", 0.0136, 0.8381, 0.5627], ["N", 0.0058, 0.332, 0.5636], ["Ga", 0.1655, 0.6674, 0.5237], ["Ga", 0.3339, 0.9991, 0.525], ["Ga", 0.1672, 0.1659, 0.5244], ["Ga", 0.3336, 0.4993, 0.5233], ["Ga", 0.5003, 0.8348, 0.5235], ["Ga", 0.4985, 0.333, 0.5243], ["Ga", 0.6657, 0.6656, 0.5215], ["Ga", 0.8365, 0.0021, 0.5244], ["Ga", 0.6661, 0.1652, 0.5245], ["Ga", 0.835, 0.4999, 0.5233], ["Ga", 0.0041, 0.8361, 0.5234], ["Ga", 0.0014, 0.3334, 0.524], ["N", 0.0, 0.5, 0.5104], ["N", 0.1667, 0.8333, 0.5104], ["N", 0.0, 0.0, 0.5104], ["N", 0.1667, 0.3333, 0.5104], ["N", 0.3333, 0.6667, 0.5104], ["N", 0.3333, 0.1667, 0.5104], ["N", 0.5, 0.5, 0.5104], ["N", 0.6667, 0.8333, 0.5104], ["N", 0.5, 0.0, 0.5104], ["N", 0.6667, 0.3333, 0.5104], ["N", 0.8333, 0.6667, 0.5104], ["N", 0.8333, 0.1667, 0.5104], ["Ga", 0.0, 0.5, 0.4702], ["Ga", 0.1667, 0.8333, 0.4702], ["Ga", 0.0, 0.0, 0.4702], ["Ga", 0.1667, 0.3333, 0.4702], ["Ga", 0.3333, 0.6667, 0.4702], ["Ga", 0.3333, 0.1667, 0.4702], ["Ga", 0.5, 0.5, 0.4702], ["Ga", 0.6667, 0.8333, 0.4702], ["Ga", 0.5, 0.0, 0.4702], ["Ga", 0.6667, 0.3333, 0.4702], ["Ga", 0.8333, 0.6667, 0.4702], ["Ga", 0.8333, 0.1667, 0.4702], ["N", 0.1667, 0.6667, 0.457], ["N", 0.3333, 1.0, 0.457], ["N", 0.1667, 0.1667, 0.457], ["N", 0.3333, 0.5, 0.457], ["N", 0.5, 0.8333, 0.457], ["N", 0.5, 0.3333, 0.457], ["N", 0.6667, 0.6667, 0.457], ["N", 0.8333, 1.0, 0.457], ["N", 0.6667, 0.1667, 0.457], ["N", 0.8333, 0.5, 0.457], ["N", 0.0, 0.8333, 0.457], ["N", 1.0, 0.3333, 0.457], ["Ga", 0.1667, 0.6667, 0.4168], ["Ga", 0.3333, 1.0, 0.4168], ["Ga", 0.1667, 0.1667, 0.4168], ["Ga", 0.3333, 0.5, 0.4168], ["Ga", 0.5, 0.8333, 0.4168], ["Ga", 0.5, 0.3333, 0.4168], ["Ga", 0.6667, 0.6667, 0.4168], ["Ga", 0.8333, 1.0, 0.4168], ["Ga", 0.6667, 0.1667, 0.4168], ["Ga", 0.8333, 0.5, 0.4168], ["Ga", 0.0, 0.8333, 0.4168], ["Ga", 1.0, 0.3333, 0.4168], ["N", 0.0, 0.5, 0.4036], ["N", 0.1667, 0.8333, 0.4036], ["N", 0.0, 0.0, 0.4036], ["N", 0.1667, 0.3333, 0.4036], ["N", 0.3333, 0.6667, 0.4036], ["N", 0.3333, 0.1667, 0.4036], ["N", 0.5, 0.5, 0.4036], ["N", 0.6667, 0.8333, 0.4036], ["N", 0.5, 0.0, 0.4036], ["N", 0.6667, 0.3333, 0.4036], ["N", 0.8333, 0.6667, 0.4036], ["N", 0.8333, 0.1667, 0.4036], ["Ga", 0.0, 0.5, 0.3634], ["Ga", 0.1667, 0.8333, 0.3634], ["Ga", 0.0, 0.0, 0.3634], ["Ga", 0.1667, 0.3333, 0.3634], ["Ga", 0.3333, 0.6667, 0.3634], ["Ga", 0.3333, 0.1667, 0.3634], ["Ga", 0.5, 0.5, 0.3634], ["Ga", 0.6667, 0.8333, 0.3634], ["Ga", 0.5, 0.0, 0.3634], ["Ga", 0.6667, 0.3333, 0.3634], ["Ga", 0.8333, 0.6667, 0.3634], ["Ga", 0.8333, 0.1667, 0.3634], ["N", 0.1667, 0.6667, 0.3502], ["N", 0.3333, 1.0, 0.3502], ["N", 0.1667, 0.1667, 0.3502], ["N", 0.3333, 0.5, 0.3502], ["N", 0.5, 0.8333, 0.3502], ["N", 0.5, 0.3333, 0.3502], ["N", 0.6667, 0.6667, 0.3502], ["N", 0.8333, 1.0, 0.3502], ["N", 0.6667, 0.1667, 0.3502], ["N", 0.8333, 0.5, 0.3502], ["N", 0.0, 0.8333, 0.3502], ["N", 1.0, 0.3333, 0.3502], ["H", 0.3333, 1.0, 0.3292], ["H", 0.1667, 0.1667, 0.3292], ["H", 0.3333, 0.5, 0.3292], ["H", 0.5, 0.8333, 0.3292], ["H", 0.6667, 0.6667, 0.3292], ["H", 0.6667, 0.1667, 0.3292], ["H", 0.8333, 0.5, 0.3292], ["H", 0.0, 0.8333, 0.3292], ["H", 1.0, 0.3333, 0.3292], ["Ga", 0.0006, 0.5067, 0.9983], ["Ga", 0.1643, 0.831, 0.0007], ["Ga", 0.9905, 0.9965, 0.0019], ["Ga", 0.1649, 0.3265, 0.9969], ["Ga", 0.3295, 0.6638, 0.0019], ["Ga", 0.3328, 0.1658, 0.0016], ["Ga", 0.4966, 0.5029, 0.0012], ["Ga", 0.6606, 0.8381, 0.0005], ["Ga", 0.4872, 0.9941, 0.9994], ["Ga", 0.6621, 0.3401, 0.0005], ["Ga", 0.8281, 0.6694, 0.9981], ["Ga", 0.82, 0.1681, 0.9988], ["N", 0.1608, 0.664, 0.0143], ["N", 0.3276, 0.9986, 0.0142], ["N", 0.1625, 0.1623, 0.0128], ["N", 0.3244, 0.4928, 0.0131], ["N", 0.4939, 0.8332, 0.0142], ["N", 0.494, 0.3333, 0.0144], ["N", 0.665, 0.6736, 0.0137], ["N", 0.8306, 0.0077, 0.0134], ["N", 0.6575, 0.1673, 0.0129], ["N", 0.8359, 0.5059, 0.0127], ["N", 0.9964, 0.832, 0.0129], ["N", 0.9961, 0.3337, 0.0088], ["Ga", 0.1655, 0.666, 0.0538], ["Ga", 0.3332, 0.9997, 0.0538], ["Ga", 0.1666, 0.1665, 0.0532], ["Ga", 0.3321, 0.4985, 0.0531], ["Ga", 0.4996, 0.8337, 0.0537], ["Ga", 0.4994, 0.3333, 0.0539], ["Ga", 0.6671, 0.668, 0.0533], ["Ga", 0.8326, 0.0011, 0.0535], ["Ga", 0.665, 0.1665, 0.053], ["Ga", 0.8346, 0.5017, 0.0529], ["Ga", 0.9992, 0.8321, 0.0531], ["Ga", 0.9998, 0.3337, 0.0521], ["N", 0.0, 0.5, 0.0666], ["N", 0.1667, 0.8333, 0.0666], ["N", 0.0, 0.0, 0.0666], ["N", 0.1667, 0.3333, 0.0666], ["N", 0.3333, 0.6667, 0.0666], ["N", 0.3333, 0.1667, 0.0666], ["N", 0.5, 0.5, 0.0666], ["N", 0.6667, 0.8333, 0.0666], ["N", 0.5, 0.0, 0.0666], ["N", 0.6667, 0.3333, 0.0666], ["N", 0.8333, 0.6667, 0.0666], ["N", 0.8333, 0.1667, 0.0666], ["Ga", 0.0, 0.5, 0.1068], ["Ga", 0.1667, 0.8333, 0.1068], ["Ga", 0.0, 0.0, 0.1068], ["Ga", 0.1667, 0.3333, 0.1068], ["Ga", 0.3333, 0.6667, 0.1068], ["Ga", 0.3333, 0.1667, 0.1068], ["Ga", 0.5, 0.5, 0.1068], ["Ga", 0.6667, 0.8333, 0.1068], ["Ga", 0.5, 0.0, 0.1068], ["Ga", 0.6667, 0.3333, 0.1068], ["Ga", 0.8333, 0.6667, 0.1068], ["Ga", 0.8333, 0.1667, 0.1068], ["N", 0.1667, 0.6667, 0.12], ["N", 0.3333, 1.0, 0.12], ["N", 0.1667, 0.1667, 0.12], ["N", 0.3333, 0.5, 0.12], ["N", 0.5, 0.8333, 0.12], ["N", 0.5, 0.3333, 0.12], ["N", 0.6667, 0.6667, 0.12], ["N", 0.8333, 1.0, 0.12], ["N", 0.6667, 0.1667, 0.12], ["N", 0.8333, 0.5, 0.12], ["N", 0.0, 0.8333, 0.12], ["N", 1.0, 0.3333, 0.12], ["Ga", 0.1667, 0.6667, 0.1602], ["Ga", 0.3333, 1.0, 0.1602], ["Ga", 0.1667, 0.1667, 0.1602], ["Ga", 0.3333, 0.5, 0.1602], ["Ga", 0.5, 0.8333, 0.1602], ["Ga", 0.5, 0.3333, 0.1602], ["Ga", 0.6667, 0.6667, 0.1602], ["Ga", 0.8333, 1.0, 0.1602], ["Ga", 0.6667, 0.1667, 0.1602], ["Ga", 0.8333, 0.5, 0.1602], ["Ga", 0.0, 0.8333, 0.1602], ["Ga", 1.0, 0.3333, 0.1602], ["N", 0.0, 0.5, 0.1734], ["N", 0.1667, 0.8333, 0.1734], ["N", 0.0, 0.0, 0.1734], ["N", 0.1667, 0.3333, 0.1734], ["N", 0.3333, 0.6667, 0.1734], ["N", 0.3333, 0.1667, 0.1734], ["N", 0.5, 0.5, 0.1734], ["N", 0.6667, 0.8333, 0.1734], ["N", 0.5, 0.0, 0.1734], ["N", 0.6667, 0.3333, 0.1734], ["N", 0.8333, 0.6667, 0.1734], ["N", 0.8333, 0.1667, 0.1734], ["Ga", 0.0, 0.5, 0.2136], ["Ga", 0.1667, 0.8333, 0.2136], ["Ga", 0.0, 0.0, 0.2136], ["Ga", 0.1667, 0.3333, 0.2136], ["Ga", 0.3333, 0.6667, 0.2136], ["Ga", 0.3333, 0.1667, 0.2136], ["Ga", 0.5, 0.5, 0.2136], ["Ga", 0.6667, 0.8333, 0.2136], ["Ga", 0.5, 0.0, 0.2136], ["Ga", 0.6667, 0.3333, 0.2136], ["Ga", 0.8333, 0.6667, 0.2136], ["Ga", 0.8333, 0.1667, 0.2136], ["N", 0.1667, 0.6667, 0.2268], ["N", 0.3333, 1.0, 0.2268], ["N", 0.1667, 0.1667, 0.2268], ["N", 0.3333, 0.5, 0.2268], ["N", 0.5, 0.8333, 0.2268], ["N", 0.5, 0.3333, 0.2268], ["N", 0.6667, 0.6667, 0.2268], ["N", 0.8333, 1.0, 0.2268], ["N", 0.6667, 0.1667, 0.2268], ["N", 0.8333, 0.5, 0.2268], ["N", 0.0, 0.8333, 0.2268], ["N", 1.0, 0.3333, 0.2268], ["H", 0.3333, 1.0, 0.2478], ["H", 0.1667, 0.1667, 0.2478], ["H", 0.3333, 0.5, 0.2478], ["H", 0.5, 0.8333, 0.2478], ["H", 0.6667, 0.6667, 0.2478], ["H", 0.6667, 0.1667, 0.2478], ["H", 0.8333, 0.5, 0.2478], ["H", 0.0, 0.8333, 0.2478], ["H", 1.0, 0.3333, 0.2478], ["O", 0.7934, 0.834, 0.9164], ["Si", 0.6249, 0.5235, 0.8836], ["O", 0.0175, 0.8627, 0.7875], ["Si", 0.4212, 0.6824, 0.7315], ["Ta", 0.5819, 0.2137, 0.854], ["Si", 0.3165, 0.4696, 0.8831], ["Si", 0.7975, 0.2787, 0.7991], ["O", 0.654, 0.2063, 0.7806], ["O", 0.7169, 0.4767, 0.6243], ["O", 0.7432, 0.6985, 0.6531], ["Si", 0.3045, 0.2209, 0.8008], ["O", 0.8606, 0.8823, 0.738], ["O", 0.9676, 0.9648, 0.9629], ["O", 0.4252, 0.0935, 0.8745], ["O", 0.4761, 0.9411, 0.7801], ["Si", 0.263, 0.9934, 0.8802], ["Si", 0.9412, 0.3481, 0.6342], ["Ta", 0.9799, 0.6792, 0.8679], ["N", 0.2033, 0.8232, 0.8737], ["O", 0.3234, 0.1296, 0.9619], ["O", 0.7542, 0.3404, 0.8275], ["N", 0.2924, 0.4435, 0.9166], ["O", 0.7543, 0.9444, 0.8731], ["Si", 0.706, 0.6246, 0.683], ["O", 0.4735, 0.8678, 0.8786], ["O", 0.8437, 0.2093, 0.6158], ["O", 0.2059, 0.3309, 0.8632], ["O", 0.152, 0.2596, 0.9608], ["O", 0.6813, 0.4661, 0.6782], ["O", 0.1345, 0.8929, 0.7409], ["Si", 0.6317, 0.0043, 0.9487], ["O", 0.0544, 0.329, 0.6521], ["O", 0.1945, 0.1872, 0.6562], ["Si", 0.6993, 0.2866, 0.9414], ["Si", 0.9232, 0.05, 0.7382], ["O", 0.6532, 0.0014, 0.9167], ["O", 0.8154, 0.3813, 0.9198], ["O", 0.8729, 0.9392, 0.8128], ["O", 0.3286, 0.6823, 0.6103], ["N", 0.5008, 0.6179, 0.7511], ["O", 0.3291, 0.4587, 0.6599], ["Si", 0.4884, 0.088, 0.789], ["Si", 0.6454, 0.5174, 0.9495], ["O", 0.3531, 0.9826, 0.6587], ["Si", 0.4131, 0.0762, 0.9412], ["N", 0.477, 0.9908, 0.96], ["O", 0.2961, 0.6064, 0.8745], ["O", 0.8435, 0.3737, 0.6561], ["Si", 0.2165, 0.2074, 0.848], ["Ta", 0.6307, 0.0249, 0.7111], ["Si", 0.1984, 0.3287, 0.6449], ["O", 0.3257, 0.5775, 0.7073], ["O", 0.0153, 0.4856, 0.6147], ["O", 0.9095, 0.4452, 0.7915], ["O", 0.6706, 0.6828, 0.8724], ["O", 0.3995, 0.7263, 0.6633], ["N", 0.7985, 0.6728, 0.9596], ["N", 0.321, 0.0844, 0.7837], ["O", 0.3109, 0.6598, 0.9656], ["Ta", 0.5036, 0.59, 0.7869], ["Ta", 0.1409, 0.0596, 0.939], ["O", 0.6153, 0.3821, 0.868], ["O", 0.5067, 0.1031, 0.8221], ["Si", 0.52, 0.0737, 0.6494], ["O", 0.5417, 0.0936, 0.7282], ["O", 0.6155, 0.0541, 0.6726], ["O", 0.0905, 0.9214, 0.677], ["Ta", 0.3376, 0.8077, 0.6353], ["O", 0.5365, 0.8327, 0.7177], ["Si", 0.893, 0.5166, 0.8206], ["Ta", 0.1846, 0.024, 0.6418], ["Si", 0.9838, 0.4671, 0.9213], ["Si", 0.7059, 0.6223, 0.6241], ["O", 0.4595, 0.474, 0.8746], ["O", 0.9868, 0.1147, 0.7681], ["O", 0.0499, 0.5578, 0.9517], ["O", 0.2136, 0.7976, 0.7866], ["O", 0.1864, 0.8215, 0.9636], ["O", 0.5741, 0.2371, 0.6463], ["Si", 0.1709, 0.9114, 0.7747], ["Ta", 0.0081, 0.8883, 0.7131], ["O", 0.9432, 0.8429, 0.8707], ["O", 0.5515, 0.1908, 0.9251], ["O", 0.998, 0.5398, 0.8456], ["O", 0.5125, 0.5091, 0.9649], ["O", 0.4004, 0.6842, 0.7976], ["O", 0.5524, 0.5776, 0.6122], ["Si", 0.8804, 0.8183, 0.9409], ["O", 0.8135, 0.5826, 0.8854], ["O", 0.2903, 0.7563, 0.9194], ["O", 0.0958, 0.1563, 0.9152], ["O", 0.2857, 0.0303, 0.9171], ["O", 0.3958, 0.3825, 0.7888], ["N", 0.6707, 0.3841, 0.9634], ["O", 0.0123, 0.3375, 0.9256], ["O", 0.0459, 0.0793, 0.7152], ["Si", 0.1496, 0.3214, 0.9287], ["O", 0.7036, 0.6901, 0.7945], ["O", 0.0427, 0.5814, 0.898], ["O", 0.6803, 0.1326, 0.8701], ["N", 0.1357, 0.1723, 0.8149], ["O", 0.8429, 0.7112, 0.7019], ["O", 0.8138, 0.0972, 0.7271], ["O", 0.2202, 0.3394, 0.6123], ["Si", 0.6366, 0.9802, 0.8836], ["O", 0.367, 0.2422, 0.8329], ["Si", 0.869, 0.7879, 0.8057], ["Si", 0.707, 0.3892, 0.6525], ["Si", 0.9657, 0.1021, 0.8014], ["O", 0.8722, 0.1854, 0.8057], ["O", 0.3302, 0.1287, 0.6158], ["Si", 0.406, 0.5958, 0.6785], ["O", 0.615, 0.5008, 0.9174], ["O", 0.0346, 0.8737, 0.9262], ["O", 0.8304, 0.7346, 0.6055], ["O", 0.3178, 0.7151, 0.7494], ["O", 0.5582, 0.6192, 0.6887], ["O", 0.0464, 0.9908, 0.6165], ["O", 0.1867, 0.0771, 0.8689], ["Si", 0.3077, 0.7513, 0.8856], ["Si", 0.7988, 0.8291, 0.882], ["N", 0.8896, 0.6677, 0.8259], ["Si", 0.3491, 0.7796, 0.78], ["Si", 0.2154, 0.7051, 0.9488], ["O", 0.6755, 0.9094, 0.9658], ["N", 0.5036, 0.9727, 0.6202], ["O", 0.7469, 0.1769, 0.958], ["O", 0.1858, 0.8299, 0.6182]]}, "definitions": "The barrier for holes is the channel's valence edge less the insulator's, and that for electrons is the insulator's conduction edge less the channel's. By our own rule, the glass's valence edge passes over one filled level for every 20 anions, which in oxides usually puts it 0.2 to 0.7 eV under the highest, and with nitrogen can put it further. Its conduction edge passes over up to as many empty levels that are spread over fewer than ten atoms.", "run_times": ["r²SCAN and HSE06 on the channel's crystal (4 atoms): 11 s on 16 vCPUs (Intel Xeon).", "melt, quench and vibrations of the glass with PET-MAD, 6 runs (120 atoms): 2,368 to 2,620 s each on 4 vCPUs (AMD EPYC).", "r²SCAN relaxation of the glass in the DFT code, 6 runs (120 atoms): 159 to 442 s each on 16 vCPUs (AMD EPYC, Intel Xeon).", "levels of the glass in the DFT code, once with HSE06 and twice with dielectric-dependent PBE0, 6 runs (120 atoms): 275 to 693 s each on 16 vCPUs (AMD EPYC, Intel Xeon).", "melt and quench of the insulator on the channel with PET-MAD, 10 runs (296 atoms): 1,007 to 1,860 s each on 16 vCPUs (AMD EPYC, Intel Xeon).", "r²SCAN relaxation of the stack in the DFT code, 10 runs (386 atoms): 314 to 884 s each on 16 vCPUs (AMD EPYC, Intel Xeon)."]}